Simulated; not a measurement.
{"formula": "La7TcCl12", "space_group": "R-3", "property": "relaxed structure and formation energy", "method": {"name": "r²SCAN+rVV10", "program": "dft", "known_error": "On compounds with a large volume per atom in our tests, it missed measured formation enthalpies by 0.06 eV per atom and volumes by 1.7% on average. Its competing phases and elements may have used any of our builds. Put on one zero, their energies agreed within 0.13 meV per atom in nine of ten, but about one magnetic run in fifty ended in another state."}, "notes": ["A learned potential took the relaxation's first steps, and DFT finished it. No distortion of lower symmetry was looked for, except any that an order of spins or orbitals brings, so the crystal may be unstable against one.", "In our tests the cohesive energies of 22 transition metals missed by 0.4 eV per atom on average, and a compound carries its elements' errors in proportion.", "The density takes Tc's mass number as 98.", "A label such as La1 counts that element's sites, in the structure's order.", "The formation energy is relative to double hcp La, hcp Tc and Cl₂ molecules.", "Our list of phases has no other structure of this formula, so none was compared.", "Technetium has no stable isotope, so this crystal is radioactive.", "Its gap is called direct or indirect in the zone of the magnetic cell, which is twice as large as the crystal's primitive cell and folds its bands.", "r²SCAN+rVV10 can choose the wrong magnetic order, or give one to a crystal that really has none."], "caution": "Some of these results are doubtful; see the notes after them.", "structure": {"cell": {"a": 15.025, "c": 9.96}, "sites": [["La", "3a", 0, 0, 0], ["La", "18f", 0.0336, 0.1666, 0.3379], ["Tc", "3b", 0, 0, 0.5], ["Cl", "18f", 0.0261, 0.5718, 0.1639], ["Cl", "18f", 0.0387, 0.1771, 0.8472]], "relaxed_in": "r²SCAN+rVV10", "before_relaxation": {"source": "a calculated one from the Alexandria database", "space_group": "R-3", "cell": {"a": 15.134, "c": 10.779}, "sites": [["La", "3a", 0, 0, 0], ["La", "18f", 0.0333, 0.1679, 0.3532], ["Tc", "3b", 0, 0, 0.5], ["Cl", "18f", 0.025, 0.574, 0.1559], ["Cl", "18f", 0.0345, 0.1581, 0.8326]]}}, "values": {"formation_energy_eV_per_atom": -2.265, "energy_above_hull_meV_per_atom": 54, "cohesive_energy_eV_per_atom": 4.86, "band_gap_eV": 0.28, "gap_is_direct": false, "least_direct_gap_eV": 0.34, "density_g_per_cm3": 3.83, "volume_Å3_per_atom": 32.46, "magnetic_order": "antiferromagnetic", "kind_of_order_is_decided_in_this_method": true, "net_moment_μB_per_formula_unit": 0.0, "dimensions_of_bonding": 3, "is_polar": false, "nearest_neighbours_Å": {"La–Tc": 2.8, "La–Cl": 2.86}, "neighbours": {"La1": "6 Cl at 2.86 Å [LaCl₆ octahedron, angles 86 to 94°]", "La2": "1 Tc at 2.80 Å and 5 Cl at 2.87 to 3.02 Å", "Tc": "6 La at 2.80 Å [octahedron]", "Cl1": "3 La (1 at 2.87, 1 at 2.92 and 1 at 3.02 Å)", "Cl2": "3 La (1 at 2.86, 1 at 2.97 and 1 at 3.02 Å)"}, "shortest_distances_of_other_pairs_Å": {"La–La": 3.96}, "lowest_mixture_of_other_formulas": [{"formula": "La6TcCl10", "space_group": "P1", "share_of_atoms": 0.85, "formation_energy_eV_per_atom": -2.275, "structure_is_by_analogy": true}, {"formula": "LaCl3", "space_group": "P6_3/m", "share_of_atoms": 0.1, "formation_energy_eV_per_atom": -2.871, "structure_is_from": "the Materials Project"}, {"formula": "LaCl", "space_group": "P6_3/mmc", "share_of_atoms": 0.05, "formation_energy_eV_per_atom": -1.954, "structure_is_by_analogy": true}], "energy_above_that_mixture_meV_per_atom": 54}, "notes_on_the_results": {"notes": ["The hull is built from a list of measured and predicted phases of these elements, in the same method. Most of those were relaxed by a learned potential and then loosely by DFT, which in a few left the potential's cell as it was. Unlike the crystal, the competing phases and elements weren't searched for opposed orders of spins that no one atom holds, which could lower some of them.", "Through its 6 Cl, La1 shares edges with 6 La. Through its 5 Cl, La2 shares edges with 2 La, and corners with 6 La (La–Cl–La 83 to 170°). That count leaves out Tc.", "Each spin is spread over several atoms or lies between them. The spin density's absolute value adds up to 2.58 μB per formula unit, and the moments within atomic spheres, without their signs, to 0.77. The state that counts as parallel spins has a net moment of 2.00 μB per formula unit, though part of that state's own spin density is opposed, so that its absolute value adds up to 2.81.", "In r²SCAN+rVV10, a gap as narrow as this crystal's is often half the real one, or less."]}, "run_times": {"relaxation_and_ground_state": ["The learned potential PET-MAD, first guess at the structure, which DFT may not use (20 atoms): 16 s on 4 vCPUs (AMD EPYC).", "r²SCAN+rVV10 single point, 8 runs: from 13 s (20 atoms, 3×3×3 k-mesh, spin-polarised) to 46 s (40 atoms, 16 k-points, spin-polarised, light settings) on 16 vCPUs, summing to 3.4 min.", "r²SCAN+rVV10 single point (20 atoms, 28 k-points, light settings): 34 s on 4 vCPUs (Intel Xeon).", "r²SCAN+rVV10 relaxation, 4 runs (20 atoms): from 19 s (4×4×4 k-mesh, 2 steps) to 1.9 min (28 k-points, spin-polarised, 9 steps) on 16 vCPUs (Intel Xeon), summing to 3.3 min.", "r²SCAN+rVV10 single point, 15 runs (spin-polarised): from 38 s (20 atoms, 2×2×2 k-mesh, light settings) to 8.2 min (40 atoms, 32 k-points) on 4 vCPUs (Intel Xeon), summing to 32 min.", "r²SCAN+rVV10 single point, 2 runs (40 atoms, 81 k-points, spin-polarised): 63 to 97 s each on 16 vCPUs (Intel Xeon).", "r²SCAN+rVV10 single point with band energies, 3 runs (40 atoms, 32 k-points, spin-polarised): from 1.7 min (bands at 45 k-points) to 4.9 min (bands at 36 k-points) on 16 vCPUs (Intel Xeon), summing to 9.1 min.", "Together these used 7.1 vCPU-hours."]}}